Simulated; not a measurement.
{"formula": "MgCd3O4", "space_group": "Pmmm", "property": "point defect", "of": {"defect": "Gd on Cd's site", "site": ["Cd", "2t", 0.5, 0.5, 0.2448]}, "method": {"name": "HSE06 supercell at one k-point, with the atoms held where r²SCAN left them after a search in PBEsol, and corrected for its size, with the 4f electrons of Gd held in the core, as many as Gd³⁺ has", "program": "VASP 6.6.1, with our DFT code for the band gap and the permittivities, and pydefect 0.10.1 for the correction", "known_error": "This sort of defect wasn't checked systematically, but donors' levels deeper than 0.1 eV were 0.3 eV from measured ones on average, and anion vacancies' 0.5 eV; any level at which the 4f shell of Gd gains or loses an electron is missing, and so is any charge that needs one."}, "notes": ["Charges from +1 to −1 were calculated, in a supercell of 80 atoms whose images lie 10.3 Å apart. There, at one mean-value k-point, away from Γ, VASP relaxed eleven defect structures with PBEsol, and then, with r²SCAN, the best at each charge that the defect held. A relaxation stops, often at its first step in the second functional, once it is predicted to gain under 4 meV more in the first or 8 meV in the second, and that gain is counted. One that runs out of steps may have up to 50 meV left. The size correction (after Kumagai and Oba) uses a static permittivity of 17 to 71 by axis. Of two sites it is on the one that is lowest at a charge of +1, by 0.17 eV in PBEsol. Its other charges were started only there, and on another site its levels may differ.", "Only the nearest neighbours are listed, so longer bonds may be left out.", "A shallow level's depth isn't the hybrid's own, since the model takes its mass and permittivity from the study in r²SCAN.", "The remaining notes are on the crystal's structure and ground state.", "The gap of an oxide of Zn, Cd, In or tetravalent Sn in r²SCAN is often half the real one."], "caution": "Some of these results are doubtful; see the notes after them.", "structure": {"cell": {"a": 3.233, "b": 4.614, "c": 6.56}, "sites": [["Mg", "1a", 0, 0, 0], ["Cd", "1c", 0, 0, 0.5], ["Cd", "2t", 0.5, 0.5, 0.2448], ["O", "1e", 0, 0.5, 0], ["O", "1g", 0, 0.5, 0.5], ["O", "2s", 0.5, 0, 0.2247]], "relaxed_in": "r²SCAN", "starting_structure": "a calculated one from the Open Quantum Materials Database"}, "values": {"host_band_gap_eV": 1.29, "stable_charges": [1, 0], "further_charges_may_be_stable": true, "transition_levels": [{"charges": "+1/0", "above_valence_band_eV": 1.29, "below_conduction_band_eV": 0.0, "kind": "shallow donor"}]}, "ground_state": {"method": "r²SCAN", "program": "our DFT code", "energy_above_hull_meV_per_atom": 66, "magnetic_order": "none"}, "notes_on_the_results": {"notes": ["VASP then ran HSE06 on two of the defect's structures and on the perfect cell, with the atoms held. Those are the states that were stable in r²SCAN or might become so, and the hybrid hasn't tested any other charge. The valence-band top is the perfect cell's highest level, moved by r²SCAN's step from its k-point to the true top, and the gap of 1.3 eV is HSE06's by our DFT code.", "As the Fermi level rises through the gap, the defect's charge goes from +1 to 0. (+1/0) is shallow: no deeper state of its electron was found, and a hydrogen-like model with a calculated band mass of 0.19 free-electron masses binds it by under 0.01 eV. No negative state was found to be stable in the gap.", "Counting from the valence-band top, the study from r²SCAN's energies, in the same gap, has (+1/0) shallow, under 0.01 eV from the conduction-band bottom by a hydrogen-like model.", "At a charge of +1, it has 6 O at 2.23 to 2.32 Å, where Cd had 6 O at 2.28 to 2.33 Å.", "In HSE06 some of the charge is in a band at a charge of 0, so that state is left out.", "The 4f electrons of Gd are held in the core, so any band edge, level or trapping that they would bring is left out. At a charge of −1 the extra electrons spread widely from each of the search's usual starting structures that settled in PBEsol, whose conduction band lies too low. So four distorted starting structures were relaxed again at a k-point where that band lies 1.06 eV higher. None gave a settled structure with those electrons localised in the gap. A DX centre isn't ruled out.", "These further numbers aren't settled. A state at a charge of 0 isn't counted, since some of the charge is in a band. If it is counted, then by HSE06's own states, at +1 and 0, (+1/0) lies 0.80 eV inside the conduction band. The energy of so spread an electron depends on the cell. At its one k-point, the perfect crystal's lowest empty level lies 0.98 eV above the conduction-band bottom, and the electron gains up to 0.13 eV by exchange with itself.", "Another form of this crystal is 5 meV per atom lower, so this one may be unstable to a distortion that this supercell can't hold."]}, "run_times": {"this_property": ["Our DFT code, r²SCAN single point (8 atoms, 96 k-points): 7 s on 4 vCPUs (Intel Xeon).", "Our DFT code, HSE06 single point with band energies (8 atoms, 144 k-points, bands at 3 k-points): 56 s on 16 vCPUs (Intel Xeon).", "Our DFT code, r²SCAN single point with band energies (8 atoms, 250 k-points, bands at 4 k-points): 12 s on 4 vCPUs (Intel Xeon).", "Our DFT code, r²SCAN DFPT Γ-point phonons, permittivity and Born charges with their ground state (8 atoms, 360 k-points, further k-points of its own for the field's response): 77 s on 16 vCPUs (Intel Xeon).", "Our DFT code, r²SCAN DFPT Γ-point phonons with their ground state (8 atoms, 1,540 k-points): 74 s on 16 vCPUs (Intel Xeon).", "pydefect, finite-size charge corrections, 11 runs: 2 to 3 s each on 4 vCPUs (AMD EPYC), summing to 30 s.", "Its runs, timed or not, include those on the perfect crystal, and the semilocal search for the defect's structures."]}}